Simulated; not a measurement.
{"formula": "BiInS2", "space_group": "P3m1", "property": "relaxed structure and formation energy", "method": {"name": "r²SCAN+rVV10", "program": "dft", "known_error": "On layered crystals in our tests, it missed measured formation enthalpies by 0.08 eV per atom and volumes by 1.9% on average. Its competing phases and elements may have used any of our builds. Put on one zero, their energies agreed within 0.13 meV per atom in nine of ten, but about one magnetic run in fifty ended in another state."}, "notes": ["A learned potential took the relaxation's first steps, and DFT finished it. No distortion of lower symmetry was looked for, except any that an order of spins or orbitals brings, so the crystal may be unstable against one.", "The values with spin–orbit coupling rest on a further run, with no atom moved. All the others leave it out. In our tests on four compounds of Pb, formation energies lay 0.12 eV per atom below measured enthalpies on average without the coupling, and 0.03 below with it.", "The hull is built from a list of measured and predicted phases of these elements, in the same method. Most of those were relaxed by a learned potential and then loosely by DFT, which in a few left the potential's cell as it was.", "Without spin–orbit coupling, which lowers free atoms of Tl, Pb, Bi and Po, the cohesive energy is too high.", "A label such as S1 counts that element's sites, in the structure's order.", "The formation energy is relative to rhombohedral Bi, fcc In and orthorhombic S₈.", "Without spin–orbit coupling, the gap in r²SCAN+rVV10 of a compound of Pb, Bi or Po can be far wider than the real one, as it is in PbTe and Bi₂Te₃.", "With spin–orbit coupling a gap in r²SCAN+rVV10 is usually too narrow, so it needn't be nearer the real one than the gap without."], "structure": {"cell": {"a": 3.97, "c": 8.609}, "sites": [["Bi", "1a", 0, 0, 0], ["In", "1b", "1/3", "2/3", 0.4176], ["S", "1b", "1/3", "2/3", 0.8291], ["S", "1c", "2/3", "1/3", 0.2169]], "relaxed_in": "r²SCAN+rVV10", "before_relaxation": {"source": "a calculated one from the Alexandria database", "space_group": "P3m1", "cell": {"a": 4.048, "c": 8.631}, "sites": [["Bi", "1a", 0, 0, 0], ["In", "1b", "1/3", "2/3", 0.416], ["S", "1b", "1/3", "2/3", 0.8307], ["S", "1c", "2/3", "1/3", 0.2139]]}}, "values": {"formation_energy_eV_per_atom": -0.366, "energy_above_hull_meV_per_atom": 215, "cohesive_energy_eV_per_atom": 3.2, "band_gap_eV": 1.31, "gap_is_direct": false, "least_direct_gap_eV": 1.53, "density_g_per_cm3": 5.48, "volume_Å3_per_atom": 29.38, "magnetic_order": "none", "formation_energy_with_spin_orbit_eV_per_atom": -0.286, "band_gap_with_spin_orbit_eV": 0.84, "least_direct_gap_with_spin_orbit_eV": 0.86, "dimensions_of_bonding": 2, "is_polar": true, "nearest_neighbours_Å": {"Bi–S": 2.72, "In–S": 2.87}, "neighbours": {"Bi": "6 S (3 at 2.72 and 3 at 2.96 Å) [BiS₆ octahedron, angles 84 to 94°]", "In": "3 S at 2.87 Å [InS₃ trigonal pyramid]", "S1": "3 Bi at 2.72 Å", "S2": "3 In at 2.87 Å and 3 Bi at 2.96 Å"}, "shortest_distances_of_other_pairs_Å": {"Bi–Bi": 3.97, "In–In": 3.97}, "lowest_mixture_of_other_formulas": [{"formula": "Bi3In4S10", "space_group": "P1", "share_of_atoms": 0.531, "formation_energy_eV_per_atom": -0.64, "structure_is_from": "the Materials Project"}, {"formula": "In2S3", "space_group": "I4_1/amd", "share_of_atoms": 0.312, "formation_energy_eV_per_atom": -0.772, "structure_is_from": "the Materials Project"}, {"formula": "Bi", "share_of_atoms": 0.156}], "energy_above_that_mixture_meV_per_atom": 215}, "notes_on_the_results": {"notes": ["Through its 6 S, Bi shares edges with 6 Bi and 3 In, and corners with 3 In. Through its 3 S, In shares edges with 3 Bi, and corners with 3 Bi and 6 In (In–S–In 88°).", "The strongest bonds, judged by their lengths, form layers, and the shortest contact between those is In–S at 3.54 Å.", "Another structure of this formula, one from Alexandria in space group P2_1/m, lies 186 meV per atom below the crystal. That structure has a formation energy of −0.552 eV per atom and 26.4 Å³ per atom, and is listed with 8 atoms in its primitive cell. On its own mesh of k-points, that structure's gap is zero in r²SCAN+rVV10.", "No moments survive from a start with parallel spins.", "The band gap is indirect, from a point near k = (0.04, 0.04, 0) to a point near k = (0.5, 0, 0.4). The least direct gap lies at Γ. Here k is in the reciprocal axes of the conventional cell."]}, "run_times": {"relaxation_and_ground_state": ["The learned potential PET-MAD, first guess at the structure, which DFT may not use (4 atoms): 10 s on 4 vCPUs (Intel Xeon).", "r²SCAN+rVV10 single point, 2 runs (4 atoms): 3 s (75 k-points) and 15 s (72 k-points, spin-polarised) on 4 vCPUs (Intel Xeon).", "r²SCAN+rVV10 relaxation, 2 runs (4 atoms): 12 s (450 k-points, 6 steps) and 23 s (72 k-points, 8 steps) on 4 vCPUs (Intel Xeon).", "r²SCAN+rVV10 single point with band energies, 3 runs (4 atoms, 72 k-points): from 6 s (bands at 39 k-points) to 8 s (bands at 12 k-points) on 4 vCPUs, summing to 21 s.", "r²SCAN+rVV10+SOC single point with band energies (4 atoms, 75 k-points, bands at 11 k-points): 6 s on 4 vCPUs (Intel Xeon).", "r²SCAN+rVV10+SOC single point with band energies (4 atoms, 75 k-points, with a search for the band edges over many further k-points): 6 s on 16 vCPUs (Intel Xeon).", "Together these used 7.6 vCPU-minutes."]}}